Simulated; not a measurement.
{"formula": "RbK2HfI8", "space_group": "P2/m", "property": "relaxed structure and formation energy", "method": {"name": "r²SCAN+rVV10", "program": "our DFT code"}, "notes": ["The values with spin–orbit coupling rest on a further run, with no atom moved. All the others leave it out. In our tests on six compounds, our DFT code and VASP differed by 0.01 eV per atom on average in the coupling's effect on the formation energy.", "The hull is built from a list of measured and predicted phases of these elements, in the same method. Most of those were relaxed by a learned potential and then loosely by DFT, which in a few left the potential's cell as it was.", "In our tests the cohesive energies of 22 transition metals missed by 0.4 eV per atom on average, and a compound carries its elements' errors in proportion.", "The states at the Fermi level are averaged over about 0.1 eV.", "A label such as I1 counts that element's sites, in the structure's order.", "The formation energy is relative to bcc Rb, bcc K, hcp Hf and solid I₂.", "Our list of phases has no other structure of this formula, so none was compared."], "caution": "Some of these results are doubtful; see the notes after them.", "structure": {"cell": {"a": 6.953, "b": 10.705, "c": 7.554, "beta": 93}, "sites": [["Rb", "1a", 0, 0, 0], ["K", "2l", 0.5, 0.2717, 0.5], ["Hf", "1b", 0, 0.5, 0], ["I", "2m", 0.2387, 0, 0.4867], ["I", "2n", 0.2153, 0.5, 0.3283], ["I", "4o", 0.237, 0.3073, 0.8713]], "relaxed_in": "r²SCAN+rVV10", "before_relaxation": {"source": "a calculated one from the Alexandria database", "space_group": "P2/m", "cell": {"a": 6.962, "b": 10.811, "c": 8.09, "beta": 90.85}, "sites": [["Rb", "1a", 0, 0, 0], ["K", "2l", 0.5, 0.2797, 0.5], ["Hf", "1b", 0, 0.5, 0], ["I", "2m", 0.2426, 0, 0.4884], ["I", "2n", 0.21, 0.5, 0.3058], ["I", "4o", 0.2405, 0.3089, 0.8742]]}}, "values": {"formation_energy_eV_per_atom": -1.207, "energy_above_hull_meV_per_atom": 111, "cohesive_energy_eV_per_atom": 2.96, "band_gap_eV": 0.0, "states_at_fermi_level_per_eV_per_atom": 0.07, "unenhanced_sommerfeld_coefficient_mJ_per_K2_per_mol_of_atoms": 0.18, "density_g_per_cm3": 4.01, "volume_Å3_per_atom": 46.79, "magnetic_order": "none", "formation_energy_with_spin_orbit_eV_per_atom": -1.195, "band_gap_with_spin_orbit_eV": 0.0, "states_at_fermi_level_with_spin_orbit_per_eV_per_atom": 0.08, "dimensions_of_bonding": 3, "is_polar": false, "nearest_neighbours_Å": {"Hf–I": 2.83, "I–I": 3.34, "K–I": 3.36, "Rb–I": 3.83}, "neighbours": {"Rb": "8 I (4 at 3.83, 2 at 3.95 and 2 at 4.30 Å)", "K": "6 I (2 at 3.36, 2 at 3.43 and 2 at 3.45 Å)", "Hf": "6 I (2 at 2.83 and 4 at 2.84 Å) [HfI₆ octahedron, angles 87 to 93°]", "I1": "1 I at 3.34 Å, 2 K at 3.43 Å and 2 Rb at 3.95 and 4.30 Å", "I2": "1 Hf at 2.83 Å and 2 K at 3.36 Å", "I3": "1 Hf at 2.84 Å, 1 K at 3.45 Å and 1 Rb at 3.83 Å"}, "lowest_mixture_of_other_formulas": [{"formula": "K2HfI6", "space_group": "P2_1/c", "share_of_atoms": 0.562, "formation_energy_eV_per_atom": -1.36, "structure_is_from": "Alexandria"}, {"formula": "Rb2HfI6", "space_group": "P2_1/c", "share_of_atoms": 0.188, "formation_energy_eV_per_atom": -1.39, "structure_is_from": "Alexandria"}, {"formula": "RbI3", "space_group": "Pnma", "share_of_atoms": 0.167, "formation_energy_eV_per_atom": -0.905, "structure_is_from": "the Materials Project"}, {"formula": "KI", "space_group": "Fm-3m", "share_of_atoms": 0.083, "formation_energy_eV_per_atom": -1.693, "structure_is_from": "the Materials Project"}], "energy_above_that_mixture_meV_per_atom": 111}, "notes_on_the_results": {"notes": ["DFT reaches this structure both by itself and after a learned potential has taken the relaxation's first steps. No distortion of lower symmetry was looked for, except any that an order of spins or orbitals brings, so the crystal may be unstable against one.", "No lower state came from starting with parallel spins. The first, coarse run had moments, which died in the relaxation.", "Its Fermi level lies about 0.9 eV below a gap of about 1.5 eV, with 1 hole between them for every 12 atoms.", "In our runs, under 1% of the halogen-rich crystals that began from a measured structure were metals without moments. So the real crystal may distort, split its valences or take moments, and have a gap, though HSE06 seldom opened one in such a metal's own structure."], "on_the_method": {"known_error": "On compounds with a large volume per atom in our tests, it missed measured formation enthalpies by 0.06 eV per atom and volumes by 1.7% on average. Its competing phases and elements may have used any of our builds. Put on one zero, their energies agreed within 0.13 meV per atom in nine of ten, but about one magnetic run in fifty ended in another state."}}, "run_times": {"relaxation_and_ground_state": ["The learned potential PET-MAD, first guess at the structure, which DFT may not use (12 atoms): 9 s on 4 vCPUs (Intel Xeon).", "Our DFT code, r²SCAN+rVV10 single point, 4 runs (12 atoms, spin-polarised): from 16 s to 27 s (both of those: 36 k-points, light settings) on 16 vCPUs (Intel Xeon), summing to 79 s.", "Our DFT code, r²SCAN+rVV10 single point (12 atoms, 36 k-points, light settings): 36 s on 4 vCPUs (Intel Xeon).", "Our DFT code, r²SCAN+rVV10 relaxation, 6 runs (12 atoms): from 31 s (24 k-points, spin-polarised, 7 steps) to 1.7 min (72 k-points, spin-polarised, 8 steps) on 16 vCPUs (Intel Xeon), summing to 5.3 min.", "Our DFT code, r²SCAN+rVV10 single point with band energies (12 atoms, 90 k-points, bands at 159 k-points): 27 s on 16 vCPUs (Intel Xeon).", "Our DFT code, r²SCAN+rVV10 single point with density of states (12 atoms, 45 k-points, 360-point k-mesh for the density of states): 50 s on 16 vCPUs (Intel Xeon).", "Our DFT code, r²SCAN+rVV10+SOC single point with density of states (12 atoms, 45 k-points, 360-point k-mesh for the density of states): 66 s on 16 vCPUs (Intel Xeon).", "Together these used 2.5 vCPU-hours."]}}